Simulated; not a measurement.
{"formula": "MgCd7O8", "space_group": "P3m1", "property": "Bader charges", "method": {"name": "r²SCAN, with Bader's analysis of the density", "program": "our DFT code", "known_error": "In our tests on over 100 crystals, our DFT code's and VASP's mean charges of an element differed by 0.01 e in the median, and by about 0.3 e at most, in perchlorates, where our DFT code's match a calculation with all the electrons."}, "notes": ["Sites are numbered by element in the order of the structure's list, and are given only where an element's atoms differ by 0.05 e or more.", "A Bader charge is not an oxidation state: in a salt it's usually smaller, and in an alloy it also counts how the atoms share the space.", "Our own script averages the atoms' charges, and gives any maximum of the density on a bond between two like atoms of a non-metal or metalloid to those atoms.", "The remaining notes are on the crystal's structure and ground state.", "The gap of an oxide of Zn, Cd, In or tetravalent Sn in r²SCAN is often half the real one."], "values": {"mean_charges_e": {"Mg": 1.74, "Cd": 1.21, "O": -1.27}, "charges_of_unlike_sites_e": {"O1": -1.33, "O2": -1.22, "O3": -1.22, "O4": -1.33}, "mean_basin_volumes_Å3": {"Mg": 5.3, "Cd": 17.4, "O": 15.4}}, "structure": {"cell": {"a": 7.184, "c": 5.597}, "sites": [["Mg", "1a", 0, 0, 0], ["Cd", "1b", "1/3", "2/3", 0.4919], ["Cd", "3d", 0.5026, 0.4974, 0.9916], ["Cd", "3d", 0.8376, 0.1624, 0.498], ["O", "1a", 0, 0, 0.3512], ["O", "1b", "1/3", "2/3", 0.8873], ["O", "3d", 0.5019, 0.4981, 0.3877], ["O", "3d", 0.8464, 0.1536, 0.8947]], "relaxed_in": "r²SCAN", "starting_structure": "a calculated one, made by putting other elements into a structure from the Materials Project or the Crystallography Open Database and relaxing it with the learned potential PET-OMat"}, "ground_state": {"method": "r²SCAN", "program": "our DFT code", "energy_above_hull_meV_per_atom": 89, "magnetic_order": "none"}, "run_times": {"this_property": ["Our DFT code, r²SCAN single point with Bader charges (16 atoms, 189 k-points): 32 s on 4 vCPUs (AMD EPYC)."]}}